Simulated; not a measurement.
{"formula": "SrPdIn3", "space_group": "Pnma", "property": "plasma frequency and Fermi velocity", "method": {"name": "r²SCAN", "program": "The DFT code and BoltzTraP2 26.3.1", "known_error": "In our tests on 28 metals, its plasma frequencies missed the measured ones by 13% in the median and were mostly too high, most of all in the magnets Fe and FeSn, at 1.7 and 2.6 times the measured."}, "notes": ["BoltzTraP2 interpolated the bands from 1308 irreducible k-points. The sums over the Fermi surface are at 300 K, without spin–orbit coupling. The plasma frequency is Drude's, unscreened. All electrons are taken to have one mean free path λ, which isn't calculated. Correlations that make electrons heavier are left out."], "caution": "The crystal's structure or ground state is in some doubt; see the notes after the results.", "values": {"plasma_frequency_eV": 3.39, "rms_fermi_velocity_1e5_m_per_s": 5.44, "resistivity_times_mean_free_path_1e-16_ohm_m2": 25.4, "lowest_plasma_frequency_eV": 2.39, "highest_plasma_frequency_eV": 4.48, "resistivity_times_mean_free_path_along_best_axis_1e-16_ohm_m2": 15.4, "resistivity_times_mean_free_path_along_worst_axis_1e-16_ohm_m2": 43.7}, "structure": {"cell": {"a": 9.113, "b": 4.559, "c": 12.035}, "sites": [["Sr", "4c", 0.1912, 0.25, 0.0045], ["Pd", "4c", 0.1095, 0.25, 0.3585], ["In", "4c", 0.0576, 0.25, 0.5866], ["In", "4c", 0.3591, 0.25, 0.714], ["In", "4c", 0.3919, 0.25, 0.293]], "relaxed_in": "r²SCAN", "starting_structure": "a calculated one from the Alexandria database"}, "ground_state": {"method": "r²SCAN", "program": "dft", "energy_above_hull_meV_per_atom": 27, "magnetic_order": "none"}, "notes_on_the_results": {"notes": ["The plasma frequency is 4.48 eV along b, 2.93 along a and 2.39 along c, with a root mean square of 3.39. On their own k-mesh, these sums have 0.37 states per eV and atom at the Fermi level.", "The resistivity times λ is 15.4 × 10⁻¹⁶ Ω m² along b, 33.0 along a and 43.7 along c, with a harmonic mean of 25.4.", "The remaining notes are on the crystal's structure and ground state.", "Learned potentials relaxed some other structures of this formula and put them higher, and DFT didn't calculate them, so one may still be lower."]}, "run_times": {"this_property": ["r²SCAN single point with band energies, 10 runs (20 atoms, 108 k-points): from 21 s (bands at 36 k-points) to 96 s (bands at 320 k-points) on 16 vCPUs (AMD EPYC), summing to 12 min.", "BoltzTraP2, band interpolation and Boltzmann transport, 5 runs (20 atoms, 12 bands): from 3 s (36 irreducible k-points) to 11 s (1,308 irreducible k-points) on 4 vCPUs (Intel Xeon), summing to 25 s.", "Together these used 3.1 vCPU-hours."]}}